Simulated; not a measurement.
{"material": "TaSi₂ on AlGaN₂(10-10)", "family": "contacts to nitride semiconductors", "design": {"semiconductor": "AlGaN2", "face": "(10-10)", "contact": "TaSi2"}, "name": "TaSi₂ on AlGaN₂(10-10)", "semiconductor": "AlGaN2", "semiconductor_face": "(10-10)", "contact": "TaSi2", "contact_structure": "CrSi₂ type", "contact_space_group": "P6_222", "spin": "none, so any magnetic order is left out", "terminating_element": null, "segregated_element": null, "method": "Periodic cells of alternating semiconductor and contact, each with two interfaces and its own orientation of the contact, which takes the strain. The learned potential PET-MAD chose each cell's endings and arrangement. Our DFT code then relaxed all but the semiconductor's middle in r²SCAN (PAW, 480 eV). A barrier joins r²SCAN's Fermi level to the bulk's HSE06 band edges through the electrostatic potential in that middle, with spin–orbit coupling in the valence edge. It is the named face's, and the interface energy is the mean of that face's and the opposite one's. The interface energy is against the bulk semiconductor and the strained contact, whose strain energy is the learned potential's, at the chemical potentials given, which are in the middle of any range that is left free, and against the pure element for any added atoms. That with no reservoir has each cell at the potentials that favour it least, of those that the two crystals allow with the difference between the two mixed elements held as given. A relaxation has settled once its forces are under 0.12 eV/Å and the next step promises under 0.03 eV, or once they are under 0.35 eV/Å and two steps have gained under 0.03 eV.", "check_against_measurements": {"summary": "This method failed its comparison with measurements on such contacts. Against published electron barriers of 13 contacts on GaN and AlN, it was 1.16 eV off (root mean square), though studies of n-type and p-type layers differ by more than that among themselves. Within one study, the difference between two contacts was 1.00 eV off, which is worse than the 0.42 eV of predicting none. AlGaN₂, BN, most compounds and interface energies are unchecked. That comparison came before the search was made to favour stoichiometric faces, and a rerun of most of its cases was still worse than predicting none. The calculated gaps of GaN and AlN are 3.15 and 5.61 eV, against a measured 3.43 (Liu et al., MRS Proceedings) and 6.02 (Physical Review B 82, 075208, 2010). So these values are this method's, and aren't known to be a real contact's.", "properties": {}}, "notes": ["with one cell, the barrier is that of the arrangement found, and another search could give a different one", "this face is nonpolar, but the ordered crystal's two sides differ, so the barrier is one side's, and is rough, as the potential's slope in the semiconductor's middle is followed in a straight line to the face", "every interface is clean and at 0 K; the search lets the outer 3 to 4 Å of each crystal mix, which for a reactive metal can take up most or all of the contact, as that may be only 11 Å thick", "the search is short and can miss the lowest arrangement, and the barriers have no image lowering or band bending", "the k-mesh is shifted to leave out the zone's centre, so states at a band's very edge aren't sampled; a negative barrier means that the Fermi level lies in the band, and its size is rough", "VASP supplied the band edges' small steps from the k-mesh to the true extrema, and the spin–orbit shift", "the two mixed elements' chemical potentials differ as the energies of formation of AlN and GaN do, or as nearly as the contact allows", "in choosing the cells, any more or less N than a stoichiometric face has was priced at whichever end of the semiconductor's range of chemical potentials favours it least", "AlGaN₂ is an ordered crystal, which stands for the alloy with equal parts"], "electron_barrier_eV": 1.53, "hole_barrier_eV": 2.66, "hse06_band_gap_eV": 4.18, "interface_energy_J_per_m2": 1.88, "interface_energy_with_no_reservoir_J_per_m2": 1.88, "values_are": "means over the cells", "cells_without_a_result": 0, "barrier_standard_error_eV": 0.27, "barrier_standard_error_is": "from the 0.27 eV by which such a contact's cells usually scatter", "chemical_potentials_against_the_elements_eV": {"Al": -2.6, "Ga": -0.65, "N": -0.65, "Ta": -0.69, "Si": -0.35}, "cells": [{"contact_face": "(10-10)", "contact_strains_percent": [6.7, -4.1], "area_angstrom2": 32.1, "formula": "Al18Ga20N38Si20Ta10", "electron_barrier_eV": 1.53, "hole_barrier_eV": 2.66, "interface_energy_J_per_m2": 1.88, "rough_electron_barrier_at_the_opposite_face_eV": 1.26, "k_mesh": [6, 4, 1], "largest_force_eV_per_angstrom": 0.072, "relaxation_settled": true, "thickest_mixed_layer_angstrom": 0.0, "contact_atoms": 30, "contact_atoms_over_3.6_angstrom_from_the_semiconductors": 19, "structure_from_the_learned_potential": {"lattice_angstrom": [[0.0, 5.098, 0.0], [-6.291, 0.0, 0.0], [-1.041, -1.468, 40.139]], "species": ["Si", "Ta", "Ta", "Si", "Si", "Si", "Ta", "Si", "Ga", "N", "N", "Ga", "N", "Al", "Al", "N", "N", "N", "Ga", "Ga", "Al", "N", "Al", "N", "N", "N", "Ga", "Ga", "Al", "N", "Al", "N", "Ga", "N", "Ga", "N", "Al", "N", "Al", "N", "Ga", "N", "Ga", "N", "Al", "N", "Al", "N", "Ga", "N", "Ga", "N", "Al", "N", "Al", "N", "Ga", "N", "Ga", "N", "Al", "N", "Al", "N", "Ga", "N", "Ga", "N", "Al", "Al", "N", "N", "N", "Ga", "N", "Ga", "Al", "N", "Al", "N", "N", "Ga", "N", "Ga", "Si", "Ta", "Si", "Si", "Si", "Ta", "Ta", "Si", "Si", "Si", "Ta", "Si", "Si", "Si", "Ta", "Ta", "Si", "Si", "Si", "Ta", "Si", "Si"], "cartesian_positions_angstrom": [[-0.73, 4.308, -17.397], [-4.948, 0.494, -16.515], [-2.829, 3.132, -16.48], [-0.771, 1.784, -15.906], [-2.772, 0.5, -15.16], [-4.946, 2.907, -15.081], [-0.708, 4.296, -14.749], [-4.887, 0.653, -13.963], [-2.861, 2.758, -13.363], [-3.276, 0.699, -13.274], [-0.034, 0.496, -13.02], [-0.277, 2.466, -12.974], [-3.15, 3.226, -11.471], [-3.142, 5.117, -11.412], [-0.003, 5.041, -11.238], [-6.286, 3.166, -11.241], [-4.688, 0.564, -10.455], [-1.606, 0.572, -10.454], [-4.674, 2.524, -10.447], [-1.62, 2.536, -10.405], [-4.702, 5.095, -8.615], [-4.699, 3.202, -8.643], [-1.589, 5.099, -8.608], [-1.591, 3.208, -8.622], [-6.291, 0.574, -7.74], [-3.147, 0.58, -7.71], [-6.285, 2.542, -7.727], [-3.151, 2.54, -7.691], [-6.29, 0.008, -5.899], [-6.29, 3.209, -5.921], [-3.145, 0.008, -5.885], [-3.146, 3.214, -5.9], [-1.573, 2.55, -4.994], [-1.573, 0.584, -4.994], [-4.718, 2.55, -4.994], [-4.718, 0.584, -4.994], [-4.718, 0.012, -3.178], [-4.718, 3.217, -3.178], [-1.573, 0.012, -3.178], [-1.573, 3.217, -3.178], [-6.291, 2.55, -2.27], [-6.291, 0.584, -2.27], [-3.145, 2.55, -2.27], [-3.145, 0.584, -2.27], [-3.145, 0.012, -0.454], [-3.145, 3.217, -0.454], [-6.291, 0.012, -0.454], [-6.291, 3.217, -0.454], [-4.718, 2.55, 0.454], [-4.718, 0.584, 0.454], [-1.573, 2.55, 0.454], [-1.573, 0.584, 0.454], [-1.573, 0.012, 2.27], [-1.573, 3.217, 2.27], [-4.718, 0.012, 2.27], [-4.718, 3.217, 2.27], [-3.145, 2.55, 3.178], [-3.145, 0.584, 3.178], [-6.291, 2.55, 3.178], [-6.291, 0.584, 3.178], [-6.291, 0.012, 4.994], [-6.291, 3.217, 4.994], [-3.145, 0.012, 4.994], [-3.145, 3.217, 4.994], [-1.57, 2.551, 5.887], [-1.571, 0.588, 5.908], [-4.721, 2.553, 5.897], [-4.721, 0.587, 5.911], [-1.567, 5.107, 7.702], [-4.724, 5.107, 7.707], [-1.562, 3.216, 7.716], [-4.727, 3.213, 7.738], [-3.146, 0.584, 8.61], [-3.133, 2.545, 8.593], [-0.001, 0.582, 8.649], [-0.01, 2.548, 8.637], [-3.133, 5.105, 10.385], [-3.111, 3.22, 10.407], [-0.024, 5.11, 10.442], [-0.03, 3.22, 10.497], [-4.717, 0.625, 11.306], [-4.699, 2.633, 11.331], [-1.595, 0.592, 11.336], [-1.601, 2.604, 11.462], [-4.452, 0.432, 13.061], [-1.821, 0.308, 13.367], [-4.17, 3.338, 13.545], [-1.842, 2.916, 14.2], [-6.113, 1.633, 14.243], [-6.013, 4.187, 15.274], [-3.818, 1.63, 15.398], [-1.798, 0.307, 16.115], [-5.978, 1.516, 16.792], [-3.872, 4.168, 16.66], [-1.79, 2.855, 17.386], [-5.971, 4.208, 18.008], [-3.862, 1.496, 18.083], [-1.775, 0.284, 18.734], [-5.983, 1.55, 19.48], [-3.866, 4.102, 19.445], [-1.775, 2.839, 20.146], [-5.992, 4.048, 20.849], [-3.864, 1.674, 20.906], [-1.784, 0.293, 21.515], [-5.96, 1.601, 22.193], [-3.888, 4.043, 22.142]]}, "structure_relaxed_in_r2scan": {"lattice_angstrom": [[0.0, 5.098, 0.0], [-6.291, 0.0, 0.0], [-0.987, -1.424, 40.183]], "species": ["Si", "Ta", "Ta", "Si", "Si", "Si", "Ta", "Si", "Ga", "N", "N", "Ga", "N", "Al", "Al", "N", "N", "N", "Ga", "Ga", "Al", "N", "Al", "N", "N", "N", "Ga", "Ga", "Al", "N", "Al", "N", "Ga", "N", "Ga", "N", "Al", "N", "Al", "N", "Ga", "N", "Ga", "N", "Al", "N", "Al", "N", "Ga", "N", "Ga", "N", "Al", "N", "Al", "N", "Ga", "N", "Ga", "N", "Al", "N", "Al", "N", "Ga", "N", "Ga", "N", "Al", "Al", "N", "N", "N", "Ga", "N", "Ga", "Al", "N", "Al", "N", "N", "Ga", "N", "Ga", "Si", "Ta", "Si", "Si", "Si", "Ta", "Ta", "Si", "Si", "Si", "Ta", "Si", "Si", "Si", "Ta", "Ta", "Si", "Si", "Si", "Ta", "Si", "Si"], "cartesian_positions_angstrom": [[-0.772, 4.314, -17.402], [-4.962, 0.445, -16.486], [-2.865, 3.079, -16.533], [-0.804, 1.784, -15.895], [-2.782, 0.441, -15.134], [-4.945, 2.903, -15.09], [-0.697, 4.281, -14.74], [-4.895, 0.727, -13.97], [-2.821, 2.813, -13.408], [-3.285, 0.719, -13.261], [-0.014, 0.528, -12.999], [-0.262, 2.494, -12.995], [-3.149, 3.242, -11.457], [-3.14, 5.134, -11.424], [0.001, 5.062, -11.244], [-6.285, 3.187, -11.228], [-4.683, 0.581, -10.436], [-1.604, 0.589, -10.438], [-4.671, 2.539, -10.462], [-1.622, 2.552, -10.427], [-4.699, 5.103, -8.624], [-4.698, 3.208, -8.631], [-1.59, 5.109, -8.62], [-1.591, 3.214, -8.616], [-6.29, 0.582, -7.731], [-3.145, 0.588, -7.699], [-6.285, 2.548, -7.738], [-3.149, 2.546, -7.698], [-6.291, 0.009, -5.909], [-6.29, 3.209, -5.913], [-3.145, 0.008, -5.893], [-3.146, 3.214, -5.89], [-1.573, 2.55, -4.994], [-1.573, 0.584, -4.994], [-4.718, 2.55, -4.994], [-4.718, 0.584, -4.994], [-4.718, 0.012, -3.178], [-4.718, 3.217, -3.178], [-1.573, 0.012, -3.178], [-1.573, 3.217, -3.178], [-6.291, 2.55, -2.27], [-6.291, 0.584, -2.27], [-3.145, 2.55, -2.27], [-3.145, 0.584, -2.27], [-3.145, 0.012, -0.454], [-3.145, 3.217, -0.454], [-6.291, 0.012, -0.454], [-6.291, 3.217, -0.454], [-4.718, 2.55, 0.454], [-4.718, 0.584, 0.454], [-1.573, 2.55, 0.454], [-1.573, 0.584, 0.454], [-1.573, 0.012, 2.27], [-1.573, 3.217, 2.27], [-4.718, 0.012, 2.27], [-4.718, 3.217, 2.27], [-3.145, 2.55, 3.178], [-3.145, 0.584, 3.178], [-6.291, 2.55, 3.178], [-6.291, 0.584, 3.178], [-6.291, 0.012, 4.994], [-6.291, 3.217, 4.994], [-3.145, 0.012, 4.994], [-3.145, 3.217, 4.994], [-1.57, 2.548, 5.898], [-1.571, 0.588, 5.896], [-4.722, 2.551, 5.909], [-4.721, 0.587, 5.899], [-1.571, 5.104, 7.712], [-4.727, 5.105, 7.715], [-1.564, 3.211, 7.704], [-4.732, 3.209, 7.728], [-3.15, 0.584, 8.599], [-3.136, 2.542, 8.608], [-0.003, 0.583, 8.636], [-0.016, 2.547, 8.655], [-3.141, 5.096, 10.401], [-3.121, 3.218, 10.392], [-0.024, 5.108, 10.456], [-0.044, 3.22, 10.483], [-4.716, 0.624, 11.298], [-4.713, 2.631, 11.347], [-1.598, 0.576, 11.314], [-1.616, 2.603, 11.492], [-4.495, 0.448, 13.08], [-1.814, 0.369, 13.369], [-4.162, 3.356, 13.526], [-1.811, 2.962, 14.089], [-6.088, 1.69, 14.228], [-6.011, 4.229, 15.264], [-3.773, 1.654, 15.383], [-1.784, 0.314, 16.183], [-5.96, 1.547, 16.787], [-3.839, 4.181, 16.649], [-1.757, 2.883, 17.465], [-5.945, 4.274, 18.014], [-3.844, 1.485, 18.08], [-1.752, 0.317, 18.741], [-5.958, 1.592, 19.508], [-3.845, 4.138, 19.465], [-1.76, 2.867, 20.21], [-5.966, 4.05, 20.882], [-3.842, 1.711, 20.925], [-1.76, 0.327, 21.553], [-5.949, 1.7, 22.198], [-3.866, 4.061, 22.18]]}}], "run_times": ["structure search with the learned potential PET-MAD (106 atoms): 552 s on 16 vCPUs (AMD EPYC).", "r²SCAN relaxation in our DFT code (106 atoms): 101 s on 16 vCPUs (AMD EPYC).", "r²SCAN single point in our DFT code (106 atoms): 344 s on 16 vCPUs (Intel Xeon)."]}